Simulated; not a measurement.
{"formula": "Li2EuSiSe4", "space_group": "I-42m", "property": "magnetic ordering temperature, exchange couplings and magnons", "method": {"name": "r²SCAN+U (U = 5.4 eV on Eu) linear response, with a classical Monte Carlo", "program": "The DFT code and UppASD 6.0.2", "known_error": "It gave 0.5 to 2.9 times the measured one, and came within a quarter for none."}, "notes": ["The spins are turned slightly, with all the electrons free to relax, and the energy is mapped on E = −Σ J e·e over pairs of unit vectors, so a positive J favours parallel spins.", "The magnons are from linear spin-wave theory without anisotropy.", "The Curie–Weiss temperature is much rougher than an ordering temperature, and can have the wrong sign where couplings compete.", "A coupling's neighbours are the number of such pairs that an atom of its first site has, on average.", "With the same couplings, quantum spins S would have mean-field and Curie–Weiss temperatures (S + 1)/S times as large as these classical ones.", "The model leaves out the spins' dipolar energy, which matters where they order at a few kelvin.", "With a U the couplings and magnons may still be too strong. Classical spins order too low, which can hide that in the temperature.", "The remaining notes are on the crystal's structure and ground state.", "r²SCAN can make the volume of a compound of divalent Eu 5% too small.", "r²SCAN puts europium's filled 4f states too high, so the real gap may be much wider than r²SCAN's.", "r²SCAN can choose the wrong magnetic order, or give one to a crystal that really has none."], "structure": {"cell": {"a": 6.841, "c": 7.947}, "sites": [["Li", "4d", 0, 0.5, 0.25], ["Eu", "2a", 0, 0, 0], ["Si", "2b", 0, 0, 0.5], ["Se", "8i", 0.1938, 0.1938, 0.3376]], "relaxed_in": "r²SCAN", "starting_structure": "a calculated one, made by putting other elements into a structure from the Materials Project or the Crystallography Open Database and relaxing it with the learned potential PET-OMat"}, "values": {"neel_temperature_K": 6.2, "mean_field_temperature_K": 8.4, "curie_weiss_temperature_K": -9.6, "model_keeps_the_order": true, "magnon_bandwidth_meV": 0.67, "fastest_magnon_speed_km_per_s": 0.4, "slowest_magnon_speed_km_per_s": 0.29, "mean_spins_with_what_they_induce_μB": {"Eu": 7.01}, "chief_couplings": [{"pair": "Eu–Eu", "distance_Å": 6.26, "neighbours": 8, "spins": "opposed", "J_meV": -0.29}, {"pair": "Eu–Eu", "distance_Å": 9.67, "neighbours": 4, "spins": "parallel", "J_meV": -0.06}]}, "ground_state": {"method": "r²SCAN", "program": "dft", "energy_above_hull_meV_per_atom": 4, "magnetic_order": "antiferromagnetic"}, "notes_on_the_results": {"notes": ["Europium's couplings are weak, so they can be sensitive to the PAW data, to the U, and to the orbitals on which that acts, which here are orthogonalised pseudo-atomic ones.", "In this calculation it is an insulator.", "All of one atom's couplings add up to: Eu +2.17 meV. In such a sum each counts as positive where it favours this order. The model fades them out between 7 and 14 Å, and each sum is of the faded ones, though the chief couplings are given whole. In the model, parallel spins lie 2.3 meV per spin above this order, with the structure held.", "In the model this order is stable against every small turn, so no spiral, canting or other order lies lower.", "The response is on a k-mesh of 54 points, with a smearing of 0.05 eV."]}, "run_times": {"this_property": ["r²SCAN+U single point (16 atoms, 48 k-points, spin-polarised, light settings): 39 s on 4 vCPUs (Intel Xeon).", "r²SCAN+U single point with exchange couplings (16 atoms, 54 k-points, spin-polarised): 5.5 min on 8 vCPUs (Intel Xeon).", "UppASD, classical Heisenberg Monte Carlo temperature scan with the model's ground state and spin waves (2 spins and 62 couplings per cell, supercells of some thousands of spins): 74 s on 2 vCPUs (AMD EPYC).", "Together these used 49 vCPU-minutes."]}}